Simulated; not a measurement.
{"formula": "LaRuO4F", "space_group": "C2/m", "property": "effective masses", "method": {"name": "r²SCAN without spin–orbit coupling or phonons, as the bare bands' conductivity masses, averaged over each edge's carriers at 300 K", "program": "The DFT code and BoltzTraP2 26.3.1"}, "notes": ["A carrier's mass is the harmonic mean over directions.", "The distance to the next band is the least at one k-point, among the states within 0.1 eV of the edge.", "The moments are held in their order, which a real crystal may have lost at 300 K. Another order, even of nearly the same energy, can halve or double a heavy mass.", "Values are capped at 50 mₑ. A heavier mass is only rough, and the interpolation's noise can make it far too light.", "The remaining notes are on the crystal's structure and ground state.", "r²SCAN can choose the wrong magnetic order, or give one to a crystal that really has none."], "caution": "Some of these results are doubtful; see the notes after them.", "values": {"electron_mass_mₑ": 16, "electron_masses_by_direction_mₑ": {"along c": 9.6, "along b": 12, "normal to the bc plane": "over 50"}, "electron_density_of_states_mass_mₑ": 11, "effective_density_of_conduction_states_at_300_K_per_cm3": 9.3e+20, "distance_to_the_next_conduction_band_of_its_spin_eV": 0.0, "hole_mass_mₑ": 7.2, "hole_masses_by_direction_mₑ": {"along b": 4.6, "along c": 5.1, "normal to the bc plane": "over 50"}, "hole_density_of_states_mass_mₑ": 7.2, "effective_density_of_valence_states_at_300_K_per_cm3": 4.8e+20, "distance_to_the_next_valence_band_of_its_spin_eV": 0.09}, "structure": {"cell": {"a": 9.836, "b": 7.543, "c": 7.105, "beta": 105.62}, "sites": [["La", "4i", 0.2045, 0, 0.1067], ["Ru", "4i", 0.3518, 0, 0.7142], ["O", "4i", 0.2509, 0, 0.4736], ["O", "4i", 0.4676, 0, 0.2591], ["O", "8j", 0.1962, 0.3257, 0.1425], ["F", "4i", 0.0163, 0, 0.8249]], "relaxed_in": "r²SCAN", "starting_structure": "a calculated one from the Alexandria database"}, "ground_state": {"method": "r²SCAN", "program": "dft", "energy_above_hull_meV_per_atom": 94, "magnetic_order": "antiferromagnetic"}, "notes_on_the_results": {"notes": ["Electrons: 9.56 mₑ along c, 12.0 along b and 220 normal to the bc plane, with a harmonic mean of 15.6. Their density-of-states mass, with all bands and valleys, is 11.1 mₑ. At the edge's own wavevector, the next band of its spin lies 0.04 eV higher. Among the states within 0.1 eV of the edge, that vertical distance falls to zero.", "Holes: 4.62 mₑ along b, 5.11 along c and 570 normal to the bc plane, with a harmonic mean of 7.25. Their density-of-states mass, with all bands and valleys, is 7.20 mₑ. At the edge's own wavevector, the next band of its spin lies 0.33 eV lower. Among the states within 0.1 eV of the edge, that vertical distance falls to about 0.09 eV.", "The gap of these bands, 1.03 eV, is well under HSE06's, 2.35, so their edges may be other states than the real ones, or have other shapes.", "The magnetic cell is twice as large as the crystal's primitive cell. That folds the bands, so the next band can be the same one, brought from another wavevector.", "The remaining notes are on the crystal's structure and ground state.", "Without a U, the gap in r²SCAN of a compound with moments on an open d shell can be several times too narrow.", "The ground state leaves out spin–orbit coupling, which is strong on Ru, and can change or remove the moments, and with them the order and any gap."], "on_the_method": {"known_error": "We have no test on magnets or on bands as narrow as its electrons' and holes', whose masses depend strongly on the functional, and whose real carriers often hop as small polarons."}}, "run_times": {"this_property": ["r²SCAN single point with band energies (28 atoms, 80 k-points, bands at 39 k-points, spin-polarised): 28 s on 16 vCPUs (AMD EPYC).", "r²SCAN single point with band energies, 5 runs (28 atoms, 80 k-points, spin-polarised): from 18 s (bands at 1 k-point) to 2.5 min (bands at 320 k-points) on 16 vCPUs (AMD EPYC), summing to 6.7 min.", "BoltzTraP2, band interpolation and Boltzmann transport (28 atoms, 16 bands, 312 irreducible k-points): 6 s on 4 vCPUs (AMD EPYC).", "Together these used 1.9 vCPU-hours."]}}